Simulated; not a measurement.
{"formula": "Cr2O3", "space_group": "R-3c", "property": "relaxed structure and ground state", "method": {"name": "BEEF-vdW", "program": "VASP 6.6.1", "in_general": "The crystal is relaxed with density functional theory in VASP, a plane-wave PAW code, using BEEF-vdW, a nonlocal van der Waals functional that was trained on molecules, solids and surfaces, with spin. DFT starts from a learned potential's guess (PET-MAD or PET-OMat) where that lies near the starting structure, and from the starting structure too where the guess goes far. A few collinear magnetic orders are tried wherever a moment survives, and the relaxation keeps the starting symmetry unless such an order lowers it. All this is at 0 K, for perfectly ordered crystals, without zero-point energy, spin–orbit coupling or a Hubbard U. VASP gives the energies, forces and stresses, and our own optimiser moves the atoms and the cell, with the stress corrected for the finite cutoff."}, "structure": {"cell": {"a": 4.993, "c": 13.812}, "sites": [["Cr", "12c", 0, 0, 0.1534], ["O", "18e", 0.3084, 0, 0.25]], "relaxed_in": "BEEF-vdW", "starting_structure": "a measured one from the Crystallography Open Database", "before_relaxation": {"space_group": "R-3c", "cell": {"a": 4.957, "c": 13.592}, "sites": [["Cr", "12c", 0, 0, 0.1525], ["O", "18e", 0.3057, 0, 0.25]]}}, "values": {"volume_Å3_per_atom": 9.94, "density_g_per_cm3": 5.08, "formation_energy_eV_per_atom": -2.03, "band_gap_eV": 1.72, "least_direct_gap_eV": 1.75, "magnetic_order": "antiferromagnetic", "net_spin_moment_μB_per_formula_unit": 0.0, "largest_atomic_spin_moment_μB": 2.33}, "measured": ["Measured at an unlisted temperature: a = 4.957 Å and c = 13.592 Å (Sawada, Materials Research Bulletin, 1994; COD 9015000). The relaxed volume is 3.1% larger. In the measured cell, the relaxed fractional coordinates put every atom within 0.02 Å of its measured place."], "notes_on_the_results": {"notes": ["Relaxed Cr₂O₃: space group R-3c, 10 atoms in the primitive cell, 9.94 Å³ per atom, 5.08 g/cm³", "Neighbours: Cr has 6 O (3 at 1.98 and 3 at 2.04 Å) [CrO₆ octahedron, angles 82 to 98°]. O has 4 Cr (2 at 1.98 and 2 at 2.04 Å). The shortest Cr–Cr distance is 2.67 Å.", "Formation energy: −2.030 eV per atom, from antiferromagnetic bcc Cr (space group Im-3m) and O₂ molecules.", "Magnetism: antiferromagnetic, with no net moment. Spins are opposed in all of the Cr–Cr pairs at 2.67 Å and in all at 2.91 Å. The spins form alternating (012) layers, 1.4 to 2.2 Å apart. The moments within atomic spheres, whose radii are about 0.4 of each atom's shortest bond and so grow with it, are Cr ±2.33 μB.", "This is the lowest state found from 12 collinear starts. On the structure relaxed from parallel spins, rougher runs with fewer k-points give the states these energies in meV per Cr, by the share of Cr–Cr pairs that are opposed: this order (all at 2.74 Å, all at 2.96 Å and none at 3.70 Å), −61; all at 2.74 Å, 2/3 at 2.96 Å and 1/3 at 3.70 Å, −38; all at 2.74 Å, half at 2.96 Å and half at 3.70 Å, −25; none at 2.74 Å, all at 2.96 Å and all at 3.70 Å, −14.9; parallel, 0. With each relaxed and with the full k-points, this state lies 81 meV per Cr below parallel spins. The list leaves out further states, from −13.7 up.", "Band gap (BEEF-vdW): 1.72 eV, indirect, from a point near k = (0.2, 0.2, 0) to a point near k = (0, 0.37, 0.65). The least direct gap is 1.75 eV, at a point near k = (0, 0.38, 0.76). Here k is in the reciprocal axes of the conventional cell."]}, "run_times": {"this_calculation": ["VASP, BEEF-vdW single point, 10 runs (10 atoms): from 41 s (50 k-points, light settings) to 1.7 min (6×6×6 k-mesh, spin-polarised) on 16 vCPUs, summing to 11 min.", "VASP, BEEF-vdW single point, 6 runs (20 atoms, spin-polarised, light settings): from 75 s (25 k-points) to 2.4 min (32 k-points) on 32 vCPUs, summing to 11 min.", "The learned potential PET-OMat, finite-difference Hessian to precondition DFT's relaxation, 3 runs: from 9 s to 11 s (both of those: 10 atoms) on 4 vCPUs (AMD EPYC), summing to 30 s.", "VASP, BEEF-vdW relaxation, 2 runs (10 atoms, 4×4×4 k-mesh, spin-polarised): 3.3 min (5 steps) and 3.8 min (4 steps) on 16 vCPUs (AMD EPYC).", "VASP, BEEF-vdW relaxation (20 atoms, 24 k-points, spin-polarised, 4 steps): 3.5 min on 32 vCPUs (Intel Xeon).", "VASP, BEEF-vdW single point with band energies (10 atoms, 6×6×6 k-mesh, bands at 135 k-points, spin-polarised): 5.5 min on 16 vCPUs (AMD EPYC).", "Together these used 14 vCPU-hours."]}}